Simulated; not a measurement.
{"step": "Mo(C2H5)F* → MoF* + C2H5*", "face": "Mo(110)", "about": "Part of a network of reactions for the thermal atomic layer deposition of Mo on itself. The slab was cut from the crystal at rev-vdW-DF2's lattice (a = 3.149 Å), and is 6.7 Å thick, with its lowest 50% of atoms held. In rev-vdW-DF2's tests of this slab with Cl, CO and an adatom, a finer k-mesh than the energies' moved an energy of adsorption by up to 0.03 eV (1.5%), a wider cell (where the site was the same) by 0.02 eV (0.8%), and more held layers by 0.02 eV (0.9%), where the percentages are of those energies' mean size. ", "method": "Plane-wave PAW DFT in our DFT code. rev-vdW-DF2 made the structures and vibrations, from starts that learned potentials proposed, and r²SCAN+rVV10, optB88-vdW and RPBE are single points on those structures. optB88-vdW is close kin to rev-vdW-DF2, so their agreement shows little, and RPBE has no dispersion, so it binds large fragments too weakly. A star marks what is adsorbed. Each fragment is alone in its cell on a clean face, where a film that grows is crowded and rough. Energies are electronic, with no zero-point energy unless they say so. The slab is Mo64, with its lowest 32 atoms held, in a cell of 1.12 nm² by 25 Å, with a dipole correction. Its k-mesh is 2×2 shifted for structures and 3×3 for energies, which are extrapolated from a Gaussian smearing of 0.2 eV. Each energy had a search for lower electronic states. rev-vdW-DF2's also tested for a magnet, and the other methods have spin only where it found one. Wavenumbers are with the slab held still, so by the reduced mass the stretch of a bond to one of its atoms is too low, by up to about half where that atom is much the lighter. Reactants and products are each at their lowest found, and apart, from runs that aren't among those timed here. Atoms count as bonded within 1.22 times the sum of their covalent radii plus 0.1 Å, and hollows of different stacking aren't told apart.", "search": "The learned potential PET-MAD began 18 scans and 40 guesses with the bonds half made, and refined the lowest, which it also tried at 24 other places. Another learned potential climbed from 32 copies of the lowest tops. DFT tried 4 of the lowest paths, and a lower one may exist. Moves between sites and conformers are taken to be faster than the step. One calculator jumped between all these structures, which is the likely cause of any warning on its trajectory's energy.", "known_errors": ["Against 15 barriers of small molecules on Ru, Rh, Ir and NiAl, derived from measurements (three are those of functionals that match molecular beams, one of them RPBE), the mean absolute error was 0.41 eV (46% of the mean size) in rev-vdW-DF2, 0.50 (55%) in r²SCAN+rVV10, 0.35 (39%) in optB88-vdW and 0.16 (18%) in RPBE. On average rev-vdW-DF2 put the 7 from the gas 0.56 eV (77%) too low, the 5 splittings on the surface 0.29 eV (31%) too low and the 3 recombinations 0.28 eV (22%) too high. In rev-vdW-DF2, 29 differences between them of over 0.2 eV (0.87 on average) were 58% off, and 86% had the right sign. So rev-vdW-DF2 missed our pass mark (0.2 eV and 25%, with differences under 50% off and 85% right in sign). RPBE met it. Trends between faces are barely tested. No measured case had a halogen, a precursor or a large ligand, or was on Mo or a silicide.", "In all 26 whole reactions that were checked against tabulated enthalpies (of metal halides, carbonyls and RuO₄), all four methods put the way from the gaseous precursor to the film too far uphill, by a mean 1.6 to 1.9 eV a molecule (47% to 57% of the mean size). Their spread doesn't show this error, and how it's shared among the steps is unknown.", "A random 162 steps were searched again on PET-MAD alone, about three times as hard and from another seed. In rev-vdW-DF2 its top was over 0.1 eV lower (about 14% of a typical barrier) in 24, and that much higher in 11. Only 10 of the lower ones were converged saddles that lead to the products, and those were at most 0.5 eV lower.", "As a test of the program alone, VASP made r²SCAN+rVV10 single points on the same structures for 1099 steps of smaller fragments without spin. Its barriers differed from our DFT code's by a mean 0.004 eV (0.6% of their mean size), and by at most 0.03."], "outcome": "The top is a saddle that was converged on DFT's forces, with a negative curvature along its mode. DFT relaxations from its two sides gave the structures before and after it. Those could stop at 0.05 eV/Å, so either may be a shelf and no true minimum.", "top_above_the_reactants_eV": {"rev-vdW-DF2": 0.58, "r²SCAN+rVV10": 0.62, "optB88-vdW": 0.6, "RPBE": 0.59, "range": "0.04 eV, 7% of their mean size (0.04 eV without RPBE)"}, "reaction_energy_eV": {"rev-vdW-DF2": -0.01, "r²SCAN+rVV10": -0.03, "optB88-vdW": 0.07, "RPBE": -0.03, "range": "0.10 eV, of values near zero (0.10 eV without RPBE)", "signs": "too near zero to tell"}, "rates": {"about": "By transition-state theory, at kT/h over the highest in free energy of the top and the two sides, with no tunnelling, diffusion or count of equivalent paths. Where two fragments meet, a constant is per site, and is to be multiplied by both coverages. The adsorbate's atoms vibrate harmonically on a rigid slab, with imaginary modes and those under 50 cm⁻¹ raised to that, which understates the entropy of what is loosely bound.", "°C": [200, 300, 400], "forward": {"rev-vdW-DF2_zero_point_change_to_the_top_eV": -0.02, "rev-vdW-DF2_prefactor_over_the_top_at_300_°C_per_s": "7.7e+12", "log10_rate_constant_per_s": {"rev-vdW-DF2": [6.8, 7.9, 8.7], "r²SCAN+rVV10": [6.4, 7.6, 8.4], "optB88-vdW": [6.6, 7.7, 8.5], "RPBE": [6.8, 7.9, 8.6], "range": [0.4, 0.3, 0.3], "range_without_RPBE": [0.4, 0.3, 0.3]}}, "backward": {"rev-vdW-DF2_zero_point_change_to_the_top_eV": 0.0, "rev-vdW-DF2_prefactor_over_the_top_at_300_°C_per_s": "7.4e+12", "log10_rate_constant_per_s": {"rev-vdW-DF2": [6.5, 7.7, 8.5], "r²SCAN+rVV10": [5.9, 7.1, 8.0], "optB88-vdW": [7.1, 8.2, 8.9], "RPBE": [6.2, 7.4, 8.3], "range": [1.2, 1.1, 0.9], "range_without_RPBE": [1.2, 1.1, 0.9]}}}, "in_rev-vdW-DF2": {"apart": {"Mo(C2H5)F*": "Mo to 4 Mo; C to 1 Mo; H to 1 Mo; F to 1 Mo", "MoF*": "Mo to 4 Mo", "C2H5*": "C to 3 Mo; H to 1 Mo (×3); C to 1 Mo"}, "along_the_path": {"before": {"eV_against_the_top_on_the_structures_mesh": -0.04, "parting_Mo1–C2_Å": 2.55, "bonded": "Mo to 4 Mo; C to 2 Mo; H to 1 Mo"}, "top": {"eV_against_the_top_on_the_structures_mesh": 0.0, "parting_Mo1–C2_Å": 3.19, "bonded": "Mo to 4 Mo; C to 2 Mo; H to 1 Mo (×2)"}, "after": {"eV_against_the_top_on_the_structures_mesh": -0.34, "parting_Mo1–C2_Å": 3.6, "bonded": "Mo to 4 Mo; C to 3 Mo; H to 1 Mo (×3); C to 1 Mo"}}, "at_the_top": {"bonds_to_the_slab_Å": {"Mo1–Mo(s)": [2.46, 2.46, 2.63, 2.98], "C2–Mo(s)": [2.35, 2.44], "H4–Mo(s)": [2.04], "H8–Mo(s)": [2.14]}, "own_bonds_Å": {"C2–H3": 1.1, "C2–H4": 1.15, "C2–C5": 1.53, "C5–H6": 1.1, "C5–H7": 1.1, "C5–H8": 1.13, "Mo1–F9": 1.91}, "bader_charge_e": -0.56, "bader_charges_e": {"Mo1": 0.52, "C2": -0.39, "H3": 0.02, "H4": -0.04, "C5": -0.0, "H6": 0.03, "H7": 0.03, "H8": -0.07, "F9": -0.66}, "work_function_eV": {"clean": 4.84, "with_it": 4.96}, "d_band_centre_of_the_bonded_atoms_when_clean_eV": -0.21, "largest_move_of_a_slab_atom_Å": 0.16, "wavenumbers_cm-1": "44i 51 67 108 117 164 180 194 230 271 354 501 594 878 961 969 1138 1195 1321 1374 1380 1475 2469 2634 2901 2922 3008", "structure_Å": "Mo1 0.00 0.00 1.84; C2 2.70 1.69 2.00; H3 2.26 0.93 2.68; H4 3.80 1.35 2.08; C5 2.59 3.05 2.69; H6 1.55 3.28 2.95; H7 3.20 3.08 3.62; H8 2.99 3.94 2.13; F9 -0.07 0.19 3.74; Mo(s) -0.74 -1.43 -0.03; Mo(s) -1.57 1.21 0.11; Mo(s) 1.98 -1.35 0.07; Mo(s) 1.21 1.28 0.12; Mo(s) 3.92 1.18 0.06; Mo(s) 2.92 3.83 -0.01"}}, "run_times": ["a search for a fragment's poses with the learned potential PET-MAD (73 atoms): 279 s on 16 vCPUs (AMD EPYC).", "a search for a step's saddles with the learned potential PET-MAD (73 atoms): 931 s on 16 vCPUs (AMD EPYC).", "rev-vdW-DF2 search for a saddle and its ends in our DFT code, with the learned potential PET-MAD choosing the steps, 2 runs (73 atoms): 622 to 1,961 s each on 16 vCPUs (Intel Xeon).", "rev-vdW-DF2 relaxation of a slab in our DFT code (64 atoms): 29 s on 16 vCPUs (AMD EPYC).", "rev-vdW-DF2 single point on a slab in our DFT code, with a search for lower electronic states, 3 runs (64 to 73 atoms): 20 to 362 s each on 16 vCPUs (AMD EPYC).", "r²SCAN+rVV10 single point on a slab in our DFT code, with a search for lower electronic states, 2 runs (64 to 73 atoms): 166 to 222 s each on 16 vCPUs (AMD EPYC).", "optB88-vdW single point on a slab in our DFT code, with a search for lower electronic states, 2 runs (64 to 73 atoms): 41 to 58 s each on 16 vCPUs (AMD EPYC).", "RPBE single point on a slab in our DFT code, with a search for lower electronic states, 2 runs (64 to 73 atoms): 45 to 54 s each on 16 vCPUs (AMD EPYC).", "searches for saddles and their ends with a learned potential, and not DFT (73 atoms): 13 s on one shared H100.", "rev-vdW-DF2 force constants of an adsorbate by finite differences in our DFT code, 2 runs (73 atoms): 470 to 844 s each on 16 vCPUs (AMD EPYC, Intel Xeon)."]}